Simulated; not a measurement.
{"formula": "MgPd2Ag", "space_group": "P4/mmm", "property": "orbital make-up of the electronic states", "method": {"name": "r²SCAN, with Löwdin's projections of the states", "program": "our DFT code", "known_error": "In our tests on 61 crystals, our DFT code and VASP agreed within 0.05 eV on a centre and 1 point on a share nine times in ten, but another choice of orbitals often changes a share by 10 to 60% of itself, and typically moves a centre by 0.1 eV, or by 0.3 for an early metal's d and 0.7 for a metal's p."}, "notes": ["Our DFT code projects the states on free atoms' orbitals, made orthogonal by Löwdin's method, and our own script averages over energy, so counts and shares are approximate.", "A shell's centre is the mean energy of the middle 80% of its filled states, over all its element's atoms, and its marks are the means around their 10% and 90% points. Its count includes its share of the bonds, so a formally empty shell has one too.", "Energies are from the Fermi level, and states are counted down to −12 eV. A shell may have gaps between its marks, so its centre is a mean and needn't be a level. Weight in a distant band can pull a mark far out, and the centre too.", "Densities of states are of both spins, and are converged to about 5%, except beside narrow peaks and in dips. Those at the Fermi level are averaged over about 0.1 eV, so beside a steep edge they take in its tail."], "caution": "Some of these results are doubtful; see the notes after them.", "values": {"filled_shells": {"Pd 4d": {"electrons_per_atom": 9.6, "centre_eV": -2.37, "lower_mark_eV": -4.4, "upper_mark_eV": -1.0}, "Ag 4d": {"electrons_per_atom": 9.8, "centre_eV": -4.58, "lower_mark_eV": -5.3, "upper_mark_eV": -2.2}}, "states_at_the_fermi_level_per_eV_per_atom": 0.26, "mean_states_per_eV_per_atom_in_ranges_from_the_fermi_level": {"−1.5 to 0 eV": 0.87, "−0.3 to 0 eV": 0.3, "0 to 0.3 eV": 0.28, "0 to 1.5 eV": 0.22}, "shares_at_the_fermi_level_percent": {"Pd 4d": 29, "Ag 4d": 4, "the rest": 67}, "states_at_the_fermi_level_per_eV_per_atom_of_its_element": {"Pd 4d": 0.15, "Ag 4d": 0.041}}, "structure": {"cell": {"a": 4.154, "c": 3.666}, "sites": [["Mg", "1a", 0, 0, 0], ["Pd", "2e", 0, 0.5, 0.5], ["Ag", "1c", 0.5, 0.5, 0]], "relaxed_in": "r²SCAN", "starting_structure": "a calculated one from the Alexandria database"}, "ground_state": {"method": "r²SCAN", "program": "our DFT code", "energy_above_hull_meV_per_atom": 4, "magnetic_order": "none"}, "notes_on_the_results": {"notes": ["Within 1.5 eV of the Fermi level the density of states, per eV and atom and averaged over about 0.1 eV, is highest (1.68) at the lower end of that range. Within 1.5 eV of the Fermi level it is lowest (0.16) at +0.70 eV.", "The rest of the states lies in shells that aren't named, such as most elements' outer s, or in no orbital, as between the atoms. At the Fermi level it is so large that the named shells are a poor description. Most metals' empty p shells aren't projected on, so their neighbours' counts and shares take in part of that weight."]}, "run_times": {"this_property": ["Our DFT code, r²SCAN single point with density of states (4 atoms, 810 k-points, 4,608-point k-mesh for the density of states): 32 s on 4 vCPUs (Intel Xeon)."]}}